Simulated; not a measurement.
{"formula": "Ba2SnBr", "space_group": "C2/m", "property": "band gap", "method": {"name": "HSE06, without phonons or spin–orbit coupling, but for the values that name the coupling", "program": "dft", "known_error": "In our tests HSE06 closed several narrow gaps, of up to 0.3 eV, and an optical one of 0.75 eV. A zero can also be false where the real crystal has a lower symmetry."}, "notes": ["The calculation keeps the crystal's symmetry, so it could miss a gap that needs orbitals or charges to order, or atoms to pair."], "caution": "The crystal's structure or ground state is in some doubt; see the notes after the results.", "structure": {"cell": {"a": 13.92, "b": 6.918, "c": 6.953, "beta": 109.44}, "sites": [["Ba", "4i", 0.1324, 0, 0.4528], ["Ba", "4i", 0.3673, 0, 0.0912], ["Sn", "4i", 0.0962, 0, 0.9421], ["Br", "4i", 0.3808, 0, 0.5898]], "relaxed_in": "r²SCAN+rVV10", "starting_structure": "a calculated one from the Alexandria database"}, "values": {"band_gap_eV": 0.0, "band_gap_with_spin_orbit_eV": 0.0}, "ground_state": {"method": "r²SCAN+rVV10", "program": "dft", "energy_above_hull_meV_per_atom": 70, "band_gap_eV": 0.0, "band_gap_with_spin_orbit_eV": 0.0, "magnetic_order": "none"}, "notes_on_the_results": {"notes": ["The bands touch, cross or nearly do, so any gap is under 0.05 eV.", "The band edges aren't followed once the gap has closed, so how far the bands overlap or have crossed is unknown.", "When HSE06 is made self-consistent with spin–orbit coupling, any gap is still under 0.05 eV.", "The remaining notes are on the crystal's structure and ground state.", "The ground state's bands, in r²SCAN+rVV10, touch or overlap only slightly, and that functional can close a real gap."]}, "run_times": {"this_property": ["HSE06 single point with band energies, 2 runs (8 atoms, 48 k-points): 36 s (bands at 6 k-points) and 38 s (bands at 14 k-points) on 16 vCPUs (Intel Xeon).", "HSE06+SOC single point with band energies (8 atoms, 48 k-points, bands at 3 k-points): 4.9 min on 16 vCPUs (Intel Xeon).", "Together these used 98 vCPU-minutes."]}}